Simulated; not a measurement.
{"formula": "RbLiBi2Mo4O16", "space_group": "C2/c", "property": "relaxed structure and formation energy", "method": {"name": "r²SCAN", "program": "dft", "known_error": "On oxides and halides in our tests, it missed measured formation enthalpies by 0.07 eV per atom and volumes by 1% on average. Its competing phases and elements may have used any of our builds. Put on one zero, their energies agreed within 0.13 meV per atom in nine of ten, but about one magnetic run in fifty ended in another state."}, "notes": ["A learned potential took the relaxation's first steps, and DFT finished it. No distortion of lower symmetry was looked for, except any that an order of spins or orbitals brings, so the crystal may be unstable against one.", "The values with spin–orbit coupling rest on a further run, with no atom moved. All the others leave it out. In our tests on four compounds of Pb, formation energies lay 0.12 eV per atom below measured enthalpies on average without the coupling, and 0.03 below with it.", "The hull is built from a list of measured and predicted phases of these elements, in the same method. Most of those were relaxed by a learned potential and then loosely by DFT, which in a few left the potential's cell as it was.", "In our tests the cohesive energies of 22 transition metals missed by 0.4 eV per atom on average, and a compound carries its elements' errors in proportion.", "Without spin–orbit coupling, which lowers free atoms of Tl, Pb, Bi and Po, the cohesive energy is too high.", "A label such as Mo1 counts that element's sites, in the structure's order.", "Our list of phases has no other structure of this formula, so none was compared.", "With spin–orbit coupling a gap in r²SCAN is usually too narrow, so it needn't be nearer the real one than the gap without."], "caution": "Some of these results are doubtful; see the notes after them.", "structure": {"cell": {"a": 5.302, "b": 12.994, "c": 19.631, "beta": 93.2}, "sites": [["Rb", "4e", 0, 0.0327, 0.25], ["Li", "4e", 0, 0.315, 0.25], ["Bi", "8f", 0.0026, 0.1468, 0.0374], ["Mo", "8f", 0.0114, 0.255, 0.6496], ["Mo", "8f", 0.0227, 0.4384, 0.0927], ["O", "8f", 0.1006, 0.4075, 0.33], ["O", "8f", 0.1244, 0.1391, 0.8294], ["O", "8f", 0.1526, 0.3325, 0.0441], ["O", "8f", 0.1758, 0.2424, 0.5706], ["O", "8f", 0.2287, 0.2891, 0.7153], ["O", "8f", 0.2339, 0.4563, 0.6038], ["O", "8f", 0.2453, 0.4822, 0.4601], ["O", "8f", 0.2441, 0.3459, 0.8654]], "relaxed_in": "r²SCAN", "before_relaxation": {"source": "a measured one from the Crystallography Open Database", "space_group": "C2/c", "cell": {"a": 5.306, "b": 12.976, "c": 19.578, "beta": 92.58}, "sites": [["Rb", "4e", 0, 0.031, 0.25], ["Li", "4e", 0, 0.315, 0.25], ["Bi", "8f", 0.0047, 0.149, 0.0358], ["Mo", "8f", 0.0081, 0.2574, 0.6496], ["Mo", "8f", 0.0172, 0.4378, 0.0925], ["O", "8f", 0.1056, 0.4085, 0.3292], ["O", "8f", 0.127, 0.1431, 0.8265], ["O", "8f", 0.1556, 0.3298, 0.0452], ["O", "8f", 0.1732, 0.2411, 0.5699], ["O", "8f", 0.2285, 0.2933, 0.713], ["O", "8f", 0.2303, 0.4591, 0.6042], ["O", "8f", 0.2459, 0.481, 0.4603], ["O", "8f", 0.2471, 0.3484, 0.8651]]}}, "values": {"formation_energy_eV_per_atom": -2.049, "energy_above_hull_meV_per_atom": 0, "cohesive_energy_eV_per_atom": 5.17, "band_gap_eV": 3.17, "gap_is_direct": false, "least_direct_gap_eV": 3.18, "density_g_per_cm3": 5.66, "volume_Å3_per_atom": 14.07, "magnetic_order": "none", "formation_energy_with_spin_orbit_eV_per_atom": -2.002, "band_gap_with_spin_orbit_eV": 2.93, "least_direct_gap_with_spin_orbit_eV": 2.93, "dimensions_of_bonding": 3, "is_polar": false, "nearest_neighbours_Å": {"Mo–O": 1.73, "Li–O": 2.02, "Bi–O": 2.27, "Rb–O": 2.78}, "neighbours": {"Rb": "10 O (4 at 2.78 to 2.79 and 6 at 3.13 to 3.16 Å)", "Li": "6 O (2 at 2.02, 2 at 2.06 and 2 at 2.66 Å)", "Bi": "8 O at 2.27 to 2.60 Å [BiO₈ triangular dodecahedron]", "Mo1 and Mo2": "4 O at 1.73 to 1.83 Å [MoO₄ tetrahedron, angles 104 to 117°]", "O1": "1 Mo at 1.73 Å, 1 Li at 2.02 Å and 1 Rb at 3.16 Å", "O2": "1 Mo at 1.73 Å, 1 Li at 2.66 Å and 1 Rb at 2.78 Å", "O3, O4 and O7": "1 Mo at 1.80 to 1.83 Å and 2 Bi at 2.37 to 2.60 Å", "O5": "1 Mo at 1.74 Å, 1 Li at 2.06 Å and 1 Rb at 2.79 Å", "O6 and O8": "1 Mo at 1.77 to 1.81 Å, 1 Bi at 2.27 to 2.39 Å (Mo–O–Bi 124 to 139°) and 1 Rb at 3.13 Å"}, "shortest_distances_of_other_pairs_Å": {"Li–Mo": 3.29, "Bi–Mo": 3.62, "Rb–Li": 3.67, "Mo–Mo": 3.74}, "lowest_mixture_of_other_formulas": [{"formula": "RbBiMo2O8", "space_group": "P2_1/c", "share_of_atoms": 0.5, "formation_energy_eV_per_atom": -2.056, "structure_is_from": "the Materials Project"}, {"formula": "Bi2Mo3O12", "space_group": "P2_1/c", "share_of_atoms": 0.266, "formation_energy_eV_per_atom": -1.909, "structure_is_from": "the Materials Project"}, {"formula": "Li8Bi2Mo7O28", "space_group": "I-4", "share_of_atoms": 0.234, "formation_energy_eV_per_atom": -2.172, "structure_is_from": "the Materials Project"}], "energy_above_that_mixture_meV_per_atom": -5}, "measured": ["Measured at an unlisted temperature: a = 5.306 Å, b = 12.976 Å, c = 19.578 Å and β = 92.58° (Zhurnal Strukturnoi Khimii 34, 152, 1993; COD 1536759). The relaxed volume is 0.3% larger. In the measured cell, the relaxed fractional coordinates put every atom within 0.08 Å of its measured place.", "Measured: volume 14.03 Å³/atom (diffraction)."], "notes_on_the_results": {"notes": ["Through its 6 O, Li shares corners with 6 Mo. Through its 8 O, Bi shares edges with 3 Bi, and corners with 8 Mo. Through its 4 O, Mo1 shares corners with 2 Li and 3 Bi. Through its 4 O, Mo2 shares corners with 1 Li and 5 Bi. That count leaves out Rb.", "The formation energy is relative to bcc Rb, bcc Li, rhombohedral Bi, bcc Mo and O₂ molecules.", "The relaxed crystal is itself among the listed phases, one from the Materials Project, and the Materials Project or the COD lists a sample in its space group.", "No moments survive from a start with parallel spins.", "The band gap is indirect, from a point near k = (0.39, 0, 0.28) to a point near k = (0.44, 0.13, 0.12). At their nearest, the two edges' k-points lie 0.10 Å⁻¹ apart. The least direct gap lies at a point near k = (0.41, 0.04, 0.15). Here k is in the reciprocal axes of the conventional cell.", "Its band edges weren't searched for again with spin–orbit coupling, so its gap with that may be too wide.", "Without spin–orbit coupling, a wide gap in r²SCAN of an oxide of Bi is typically within about 10% of the measured edge of absorption."]}, "run_times": {"relaxation_and_ground_state": ["The learned potential PET-MAD, first guess at the structure, which DFT may not use (48 atoms): 22 s on 4 vCPUs (AMD EPYC).", "r²SCAN single point, 2 runs (48 atoms): 12 s (20 k-points, spin-polarised) and 14 s (75 k-points) on 16 vCPUs (AMD EPYC).", "r²SCAN single point (48 atoms, 12 k-points): 23 s on 4 vCPUs (AMD EPYC).", "r²SCAN relaxation (48 atoms, 20 k-points, 7 steps): 27 s on 16 vCPUs (AMD EPYC).", "r²SCAN single point with band energies, 3 runs (48 atoms, 20 k-points): from 22 s (bands at 29 k-points) to 26 s (bands at 30 k-points) on 16 vCPUs (AMD EPYC), summing to 73 s.", "r²SCAN+SOC single point with band energies (48 atoms, 12 k-points, bands at 13 k-points): 40 s on 16 vCPUs (AMD EPYC).", "Together these used 47 vCPU-minutes."]}}